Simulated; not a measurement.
{"formula": "TiV3O8", "space_group": "P1", "property": "Bader charges", "method": {"name": "r²SCAN+U (U = 1.4 eV on Ti and 1 eV on V), with Bader's analysis of the density", "program": "our DFT code", "known_error": "In our tests on over 100 crystals, our DFT code's and VASP's mean charges of an element differed by 0.01 e in the median, and by about 0.3 e at most, in perchlorates, where our DFT code's match a calculation with all the electrons."}, "notes": ["Sites are numbered by element in the order of the structure's list, and are given only where an element's atoms differ by 0.05 e or more.", "A Bader charge is not an oxidation state: in a salt it's usually smaller, and in an alloy it also counts how the atoms share the space.", "Our own script averages the atoms' charges, and gives any maximum of the density on a bond between two like atoms of a non-metal or metalloid to those atoms.", "The remaining notes are on the crystal's structure and ground state.", "r²SCAN+U can choose the wrong magnetic order, or give one to a crystal that really has none.", "A U can give moments to a compound with one d electron that really has none, as it does the metal SrVO₃, and VO₂, whose ions really pair."], "structure": {"cell": {"a": 3.708, "b": 7.651, "c": 10.271, "alpha": 90.72, "beta": 100.06, "gamma": 103.81}, "sites": [["Ti", "1a", 0, 0, 0], ["Ti", "1a", -0.0015, 0.4998, 0.5003], ["V", "1a", 0.0354, 0.3784, 0.7957], ["V", "1a", 0.1235, 0.878, 0.2957], ["V", "1a", 0.3405, 0.7727, 0.8102], ["V", "1a", 0.3392, 0.2729, 0.31], ["V", "1a", 0.3722, 0.1547, 0.6088], ["V", "1a", 0.3836, 0.6549, 0.1086], ["O", "1a", 0.0543, 0.1969, 0.9171], ["O", "1a", 0.0499, 0.6966, 0.4172], ["O", "1a", 0.1272, 0.5871, 0.6799], ["O", "1a", 0.1321, 0.0873, 0.1796], ["O", "1a", 0.2432, 0.5708, 0.9224], ["O", "1a", 0.252, 0.0705, 0.4232], ["O", "1a", 0.3197, 0.9646, 0.6852], ["O", "1a", 0.3221, 0.4645, 0.1849], ["O", "1a", 0.4542, 0.9201, 0.9859], ["O", "1a", 0.4509, 0.4199, 0.486], ["O", "1a", 0.5405, 0.3415, 0.7623], ["O", "1a", 0.5519, 0.8409, 0.2621], ["O", "1a", 0.8228, 0.312, 0.332], ["O", "1a", 0.8235, 0.812, 0.8318], ["O", "1a", 0.917, 0.2351, 0.6142], ["O", "1a", 0.9256, 0.7352, 0.1139]], "relaxed_in": "r²SCAN+U (U = 1.4 eV on Ti and 1 eV on V)", "starting_structure": "a calculated one from the Materials Project"}, "values": {"mean_charges_e": {"Ti": 2.35, "V": 2.21, "O": -1.12}, "charges_of_unlike_sites_e": {"O1": -1.06, "O2": -1.06, "O3": -1.16, "O4": -1.16, "O5": -1.13, "O6": -1.13, "O7": -0.96, "O8": -0.96, "O9": -1.26, "O10": -1.26, "O11": -1.1, "O12": -1.1, "O13": -1.08, "O14": -1.08, "O15": -1.23, "O16": -1.23}, "mean_basin_volumes_Å3": {"Ti": 7.2, "V": 7.1, "O": 13.6}}, "ground_state": {"method": "r²SCAN+U", "program": "our DFT code", "energy_above_hull_meV_per_atom": 23, "magnetic_order": "ferromagnetic"}, "run_times": {"this_property": ["Our DFT code, r²SCAN+U single point with Bader charges (24 atoms, 192 k-points, spin-polarised): 2.5 min on 16 vCPUs (AMD EPYC)."]}}